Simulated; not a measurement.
{"what": "Modifying a surface, as before an etch: added HF, on bare tetragonal SrTiO₃(001), TiO₂-ended", "coverage": "1 HF molecule in the cell, which is 0.8 per nm², or 1/4 for each (1×1) cell of the unreconstructed face (a tetragonal cell, with twice the cubic one's area)", "series": "The coverage changes, through 1, 3, 6, 9, 12 and 18 in the cell.", "method": "Plane-wave PAW DFT in our DFT code, with a smooth cutoff centred on 570 eV, a Γ-centred 2×2 mesh, a dipole correction, and Gaussian smearing of 0.02 eV, extrapolated to zero. Slabs and gases were relaxed in r²SCAN+rVV10. RPBE, rev-vdW-DF2 and HSE06 are single points on the r²SCAN+rVV10 structures and lattice, and of those only rev-vdW-DF2 has dispersion. The cell keeps the untreated lattice, so a modified layer can be strained. Energies have no zero-point, thermal or spin–orbit terms, and none is a barrier. Each slab's energy had a search for lower electronic states, spin-polarised ones included (a lighter one in HSE06). Each gas is the lowest of a few shapes, in each functional's own lowest spin, which needn't be the measured ground state.", "starting_surface": "Sr₁₆Ti₂₄O₆₄, over 121.1 Å². The slab was cut from the bulk crystal, with 5 planes, of which the lowest 2 are held. Its back is bare and relaxed. This slab is the plain cut of the crystal's low-temperature form, and leaves out any reconstruction of the real face.", "search": "Basin hopping with short anneals, on the learned potentials PET-MAD-XS and PET-MAD-S (1.6), which have no spin, tried 4,443 structures, with the added atoms on the surface, in its bonds and beneath it. The lowest structures with other added elements were also tried here, first on a learned potential. The surface's own atoms could move, but none was added or lost. A structure didn't count if a molecule had come off (but for a hydride that hydrogen bonds hold), if two like added atoms had bonded, if one lay among the held atoms, or if it stood over 6 Å above the starting top. DFT calculated 16 of them and relaxed 14, with PET-MAD-S choosing the optimiser's steps. The lowest in this cell needn't be the real surface's form, nor one that it can reach.", "known_errors": "This surface's values haven't been checked against measurements. On elemental metals, r²SCAN+rVV10 overbound 14 measured adatoms by a mean 12% of their bonds (0.41 eV), and RPBE erred by 5%. Against nine measured enthalpies of reactions among main-group gases, the bare electronic energies were off by a mean 2% (0.16 eV) in r²SCAN+rVV10, 8% in RPBE, 5% in rev-vdW-DF2 and 2% in HSE06. Against four of tungsten's fluorides, which also lack spin–orbit coupling, r²SCAN+rVV10 overbound by a mean 7% (0.9 eV). Removal energies haven't been checked against measurements, and aren't etch rates. They can jump by several eV between coverages, with how well the hole heals. Of about 1,600 whose remaining atoms another calculation also reached, a fifth were over 10% lower with the rest in its lowest known form. RPBE's removal energies can be far below the others'. In one test each on Si, TiN and HfO₂, relaxing the slabs in RPBE at its own volume raised them by 1, 5 and 19% (up to 0.65 eV), which closed under a fifth of that difference. A second search, twice as hard and from another seed, ended over 0.05 eV a cell above or below the first in 3 of 78 plain overlayers, and in 33 of 76 rebuilt layers. Those 33 differed by a median 3% of the mean reaction energy (0.04 eV), and four by over 10%. On the same structures and one k-point, VASP differed from our DFT code by a mean 0.7% in both 173 reaction energies (0.01 eV) and 100 removal energies (0.03 eV).", "lowest_structure_in_r²SCAN+rVV10": "The added atoms lie on the surface, and break none of its back bonds. Still whole: 0 of the 1 HF.", "reaction_energies_eV (negative is downhill)": [{"reaction": "HF(g) → HF(surface, split or whole)", "mean_from_the_starting_surface": {"r²SCAN+rVV10": -2.1, "RPBE": -1.62, "rev-vdW-DF2": -1.89, "HSE06": -1.93}, "methods_on_its_sign": "they agree"}], "the_modified_layer": {"about": "All in r²SCAN+rVV10, as means over each group. For the surface's own atoms, two numbers are the values before and after the modification. Bonds are judged by distance. A back bond joins two of the starting surface's atoms, other than H and terminal groups, and counts as broken once it's 25% longer or another atom has gone into it. ICOHP (more negative for a stronger covalent bond, and not a bond energy) and the bond order ICOBI come from our DFT code's own, still provisional projection, and compare only between bonds of the same elements. Bader's charges are left out where their basins are in doubt. Löwdin's depend on the projection, and show only trends. An H on an anion can lie near enough to Sr to count as bonded to it, here and in the removals, which is only a contact.", "added_atoms": [{"atoms": "1 F, bonded to 1 Ti", "height_over_those_Å": 1.77, "Bader_charge_e": -0.64, "Löwdin_charge_e": -0.43, "F–Ti": {"length_Å": 1.776, "ICOHP_eV": -6.08, "ICOBI": 0.88}}, {"atoms": "1 H, bonded to 1 O", "height_over_those_Å": 0.32, "Bader_charge_e": 0.59, "Löwdin_charge_e": 0.39, "H–O": {"length_Å": 0.969, "ICOHP_eV": -9.45, "ICOBI": 0.78}}], "lowest_and_highest_added_atom_over_the_starting_top_Å": [0.76, 1.98], "mean_distance_to_the_nearest_like_added_atom_Å": {"H": 11.0, "F": 11.0}, "the_surface's_atoms": [{"atoms": "1 O, bonded to 1 H of the added atoms", "rise_Å": 0.45, "Bader_charge_e": [-1.25, -1.3], "change_of_Löwdin_charge_e": 0.03, "back_bonds_an_atom": {"before": 4.0, "kept": 4.0}, "kept_back_bonds": {"to": "Sr, Ti", "length_Å": [2.309, 2.61], "ICOHP_eV": [-2.64, -1.52], "ICOBI": [0.407, 0.21]}}, {"atoms": "1 Ti, bonded to 1 F of the added atoms", "rise_Å": 0.3, "Bader_charge_e": [2.29, 2.39], "change_of_Löwdin_charge_e": 0.11, "back_bonds_an_atom": {"before": 5.0, "kept": 5.0}, "kept_back_bonds": {"to": "O", "length_Å": [1.929, 2.023], "ICOHP_eV": [-4.84, -3.85], "ICOBI": [0.776, 0.584]}}], "broken_back_bonds_in_the_cell": 0}, "levels_eV": {"about": "The edges are the highest filled and lowest empty levels on the mesh, from the vacuum over the top face. The whole slab's are often states of its untreated back, so the upper half's take only levels with a third or more of their weight above about the starting slab's middle, and can jump by 1 eV or more as a level crosses that share. They are a thin slab's, which may be surface states, and aren't the bulk's ionisation energy or electron affinity.", "edges": {"r²SCAN+rVV10": {"before": {"whole_slab": [-5.5, -3.78], "upper_half": [-5.5, -3.78]}, "after": {"whole_slab": [-5.9, -4.19], "upper_half": [-6.16, -4.19]}}, "HSE06": {"before": {"whole_slab": [-6.16, -3.3], "upper_half": [-6.16, -3.3]}, "after": {"whole_slab": [-6.59, -3.74], "upper_half": [-6.84, -3.74]}}}, "rise_of_the_vacuum_level_over_the_held_atoms'_potential": {"r²SCAN+rVV10": 0.39, "RPBE": 0.39, "rev-vdW-DF2": 0.37, "HSE06": 0.43}}, "other_structures": {"others_that_r²SCAN+rVV10_relaxed_to_within_0.01_to_0.2_eV_a_cell": 7}, "structure": {"about": "Relaxed in r²SCAN+rVV10, in Cartesian Å, and without its 40 deepest atoms.", "cell": [[11.005, 0.0, 0.0], [0.0, 11.005, 0.0], [0.0, 0.0, 27.0]], "added": ["F 8.29 8.26 11.77", "H 2.17 4.94 10.55"], "others": ["O 1.51 4.30 10.23", "Ti 8.16 8.22 10.00", "O 4.14 4.17 9.81", "O 1.38 6.94 9.81", "O 6.86 1.43 9.78", "O 6.90 4.19 9.78", "O 1.35 1.51 9.78", "O 1.40 9.72 9.78", "O 4.15 9.67 9.77", "O 4.11 6.92 9.77", "O 9.60 1.40 9.76", "O 9.72 4.13 9.76", "O 4.11 1.40 9.74", "O 6.87 6.92 9.73", "O 6.89 9.67 9.73", "Ti 2.77 2.63 9.71", "Ti 10.87 5.54 9.70", "Ti 5.50 5.42 9.70", "O 9.67 9.66 9.69", "Ti 2.74 8.18 9.69", "Ti 8.24 2.65 9.69", "Ti 10.98 10.92 9.68", "O 9.63 6.87 9.68", "Ti 5.49 10.92 9.68", "Sr 5.53 8.20 7.94", "Sr 10.96 8.23 7.94", "Sr 8.21 5.51 7.94", "Sr 8.25 10.92 7.93", "Sr 5.51 2.72 7.92", "Sr 2.73 10.96 7.91", "Sr 10.98 2.71 7.89", "O 0.13 5.44 7.88", "O 2.68 2.87 7.88", "Sr 2.77 5.49 7.86", "O 2.73 8.28 7.85", "O 5.49 5.49 7.85", "O 8.23 2.77 7.85", "O 5.50 0.02 7.84", "O 0.03 0.05 7.84", "O 8.23 8.28 7.81", "Ti 8.25 8.18 5.98", "O 4.21 1.52 5.93", "O 9.75 6.98 5.93", "O 9.53 4.25 5.93", "O 4.22 7.01 5.91", "O 9.54 9.76 5.90", "O 4.01 9.77 5.90", "O 9.72 1.51 5.89", "O 4.02 4.26 5.89", "O 1.28 9.57 5.89", "Ti 10.98 5.43 5.89", "Ti 8.25 2.67 5.89", "Ti 10.99 10.93 5.89", "Ti 2.74 2.70 5.89", "O 1.47 1.32 5.89", "Ti 2.75 8.18 5.89", "O 6.77 4.05 5.89", "Ti 5.49 10.92 5.89", "O 6.96 6.79 5.88", "O 6.76 9.57 5.88", "O 1.48 6.81 5.88", "Ti 5.51 5.43 5.88", "O 6.97 1.31 5.88", "O 1.28 4.06 5.85"]}, "run_times": ["r²SCAN+rVV10 relaxation of the starting surface in our DFT code, with other functionals' single points (104 atoms): 1,175 s on 16 vCPUs (Intel Xeon).", "r²SCAN+rVV10 relaxations of a gas in our DFT code, with other functionals' single points (2 atoms): 1,851 s on 8 vCPUs (AMD EPYC).", "relaxations with the treatment undone, on the learned potential PET-MAD-S (1.6): 51 s on 16 vCPUs (AMD EPYC 9755).", "HSE06 single points in our DFT code, from r²SCAN+rVV10's states, 2 runs (104 to 106 atoms): 46 to 51 s each on one H100.", "basin hopping on the learned potentials PET-MAD-XS and PET-MAD-S (1.6), 2 runs (106 atoms): 1,339 to 1,387 s each on 16 vCPUs (AMD EPYC).", "r²SCAN+rVV10 relaxations of a coverage's candidates in our DFT code, with other functionals' single points (106 atoms): 3,561 s on 16 vCPUs (AMD EPYC 9755).", "relaxations with a learned potential, and not DFT (106 atoms): 3 s on one shared H100.", "a look for atoms to remove, on the learned potential PET-MAD-S (1.6): 1 s on 16 vCPUs (AMD EPYC 9755)."]}